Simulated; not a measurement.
{"film": "amorphous InGaZnO₄ (cooled at 270 K/ps)", "defect": "one added H", "method": "Plane-wave PAW DFT in VASP 6.6.1, with the potentials In_d, Ga_d_GW, Zn, O and H, at 450 eV, in a periodic amorphous cell of about 72 metal atoms, made self-consistent at the one k-point (¼, ¼, ¼). Each run begins with a rough one in PBEsol, which in a charged cell gives a BRMIX warning, as it starts from neutral atoms. Every run is a single point at a structure that r²SCAN relaxed in our DFT code, in a cell that a learned potential had quenched. A defect's structure is a minimum from a search about one site. It needn't be the lowest there, nor its charge the stable one. The cell has one defect for about 100 O, and a uniform background cancels any charge. Its O are matched to the perfect film's by the least movement, which also names any vacant site, and a distance from the defect is from the nearest of that site and its H. r²SCAN and LAK are meta-GGAs, and HSE06 is a screened hybrid. A shift is a core electron's binding energy, as XPS sees it, less its element's mean in the perfect cell. An initial-state shift has no hole, and is that of the depth of r²SCAN's 1s level, for the metals too. A shift with the hole comes from the cost in total energy of taking an electron from one atom's O 1s, In 3d, Ga 2p or Zn 2p shell and out of the cell, while the valence electrons relax, without spin, and the atoms and the other core electrons are held. That cost less the 1s level's depth is set against its mean over eight O, or two atoms of that metal, drawn at random from the perfect cell, and the difference is added to the initial-state shift. A defect's cell is aligned with the perfect one on the levels of the half of the atoms that lie furthest from the defect. The atoms described are any hydroxyl's O, the nearest metal to any H on metal and, where electrons are trapped, the nearby metal or pair of metals whose spheres gain most s electrons in r²SCAN. Beside an H, those must also match the metals that hold the electrons in our DFT code. If that leaves no O or no metal, the most changed one is added, which is that within 4 Å whose 1s level the defect moves most, up or down. In, Ga and Zn count as bonded to O within 2.65, 2.35 and 2.5 Å, and to H within 2.45, 2.2 and 2.25, and H to O within 1.3.", "film's_making": "The film is modelled by 8 cubic, periodic and stoichiometric cells of 168 atoms, with no surface and no hydrogen of their own. A learned potential cooled each from a melt, at 270 K/ps from 1,900 to 700 K, at no pressure. r²SCAN relaxed the cells to zero pressure, though a cube keeps a shear stress of about 1 GPa, and aged them: it put a vacancy (neutral, and +2) or a proton at each O, or a hydride beside each metal atom, relaxed, undid that and relaxed again, and kept any form that was over 0.04 eV lower with no O–O or metal–metal bond. A wider search can still find lower ones. A sputtered or ALD film isn't made so, and its structure may differ.", "known_errors": "An initial-state shift can have the wrong sign beside a defect: in our first 450 or so defects, r²SCAN's hole added 0.4 to 1.0 eV at a hydroxyl, and took 0.3 to 1.0 eV from a metal with trapped electrons, 0.2 ± 0.1 from a hydride's metal and 0.1 ± 0.2 from an O beside a vacancy. Beside a charged defect that was alone, with no free carriers, the shifts would be roughly 0.2 eV higher for each positive charge and lower for each negative one, which can be 100% of them, and that isn't added. The few drawn atoms leave the zero of the shifts with a hole unsure by about 0.04 eV, or 8% of a shift of 0.5 eV. In five defects' cells, a cutoff of 600 eV or four k-points moved r²SCAN's shifts by at most 0.01 eV, or 2% of their mean size. Between gases, such shifts were within about 5% of those of PySCF with all electrons, though each metal had only two or three gases. No larger cell was tried, and no second code has repeated a film.", "lab_check": "Against hydroxyls' measured O 1s shifts in eight crystalline hydroxides and oxyhydroxides, r²SCAN's were 14% (0.16 eV) off on average, mostly too small, which passes our bar of 25%. LAK's and HSE06's were 12% off. In amorphous InGaZnO₄, ZnGa₂O₄ and ZnAl₂O₄, seven separations of O 1s from a metal's line, less the same in that metal's own oxide, were 92% (0.23 eV) off in r²SCAN, which misses that bar, though the sources themselves scatter by 0.1 to 0.3 eV. The shifts of metal–metal bonds in GaSe and InSe had the right sign and were 33% too small, but are too few for a test. No shift at a vacancy or a hydride was checked.", "series": "XPS shifts: added H atoms in amorphous InGaZnO₄ (cooled at 270 K/ps)", "cell": {"name": "cell 2, site 146", "atoms_with_no_defect": "In24 Ga24 Zn24 O96", "side_Å": 13.05, "film's_density_g/cm³": 5.75}, "charge": "+1", "hydrogen_is": "a hydroxyl", "atoms_within_4_Å_of_the_defect_or_described_below,_by_their_numbers_in_this_cell,_xyz_in_Å": "H 168: 0.00 0.00 0.00; O 88: 0.27 0.33 0.93; O 145: -0.07 -0.11 -1.52; In 4: 2.29 0.77 0.09; In 21: -1.24 1.77 1.53; O 125: -2.14 -1.64 -0.52; Zn 63: -0.06 -0.90 2.60; Zn 69: -0.44 -2.73 0.06; Ga 32: -1.66 -0.86 -2.13; O 163: 2.48 -1.16 -0.78; Zn 64: -0.55 1.57 -2.53; In 5: 1.61 -0.56 -2.73; O 92: 0.05 -2.62 1.88; O 146: -1.95 -0.02 2.58; Zn 59: -3.02 -0.85 1.11; O 131: 1.83 2.77 0.42; O 80: 2.32 1.59 -1.92; O 129: 0.32 -3.04 -1.68; O 160: -3.26 1.14 0.59; O 97: -2.41 0.86 -2.43; O 105: -0.91 3.62 0.76", "atoms": [{"line": "O 1s of atom 88", "is": "a hydroxyl's O", "neighbours_(and_how_many_O_each_metal_has)": "Zn at 2.09 Å (4 O), In at 2.18 Å (5 O), In at 2.23 Å (5 O); H at 1.027 Å", "from_the_defect_Å": 1.03, "in_the_perfect_film": "Zn at 1.94 Å (4 O), In at 2.05 Å (5 O), In at 2.06 Å (5 O)", "moved_from_there_Å": 0.29, "initial-state_shift_in_r²SCAN_eV": 0.95, "of_which_the_change_from_the_perfect_film_eV": 1.62, "shift_with_the_hole_eV": {"r²SCAN": 1.27, "LAK": 1.37, "HSE06": 1.31}}, {"line": "Zn 2p of atom 63", "is": "the most changed metal within 4 Å", "neighbours": "O at 1.85, 1.88, 2.08 and 2.09 Å; nearest metal In at 3.10 Å", "from_the_defect_Å": 2.75, "in_the_perfect_film": "O at 1.86, 1.89, 1.94 and 2.15 Å; nearest metal In at 3.03 Å", "moved_from_there_Å": 0.08, "initial-state_shift_in_r²SCAN_eV": -0.06, "of_which_the_change_from_the_perfect_film_eV": 0.56, "shift_with_the_hole_eV": {"r²SCAN": -0.06, "LAK": -0.08, "HSE06": -0.05}}], "other_atoms_within_4_Å": {"columns": "the atom (and its neighbours), its distance from the defect in Å, its initial-state shift in r²SCAN, and the change in that from the perfect film, in eV", "rows": ["O 145 (InGaZn) 1.53 -0.15 0.36", "In 4 (5 O) 2.42 0.20 0.49", "In 21 (5 O) 2.65 0.48 0.47", "O 125 (InGaZn2) 2.74 0.35 0.08", "Zn 69 (4 O) 2.77 -0.01 0.21", "Ga 32 (4 O) 2.84 0.00 0.18", "O 163 (In3Zn) 2.85 -0.15 0.23", "Zn 64 (4 O) 3.03 0.03 0.10", "In 5 (6 O) 3.21 0.11 0.18", "O 92 (InZn2) 3.23 0.07 0.27", "O 146 (InGaZn2) 3.23 0.70 0.34", "Zn 59 (4 O) 3.33 0.46 0.17", "O 131 (InGaZn) 3.34 -0.21 0.27", "O 80 (In2GaZn) 3.41 -0.11 0.15", "O 129 (InZn2) 3.49 -0.38 0.16", "O 160 (InGaZn2) 3.50 1.03 0.20", "O 97 (InGaZn2) 3.53 0.12 0.03", "O 105 (In2Zn) 3.81 -0.41 0.09"]}, "initial-state_shifts_in_r²SCAN_of_the_cell's_95_O_other_than_a_hydroxyl's": {"mean_change_from_the_perfect_film_of_the_11_within_4_Å_eV": 0.2, "greatest_eV": {"here": 1.03, "at_the_same_sites_in_the_perfect_film": 0.89}, "number_over_+0.8_eV": {"here": 4, "at_the_same_sites_in_the_perfect_film": 3}}, "rough_addition_to_the_shifts_beside_the_defect_if_it_were_alone,_with_no_background_or_free_carriers,_as_a_point_charge_in_the_film's_calculated_static_permittivity_eV": 0.21, "mean_seconds_for_one_hole_on_16_vCPUs,_with_the_last_two_starting_from_r²SCAN's_orbitals": {"the start in PBEsol": 360, "r²SCAN": 618, "LAK": 742, "HSE06": 3266}, "run_times": ["r²SCAN ground state, with core levels and field gradients, in VASP, 2 runs (168 to 169 atoms): 661 to 799 s each on 16 vCPUs (AMD EPYC).", "single points with a core hole in r²SCAN, then LAK, then HSE06, in VASP, 2 runs (169 atoms): 4,800 to 5,178 s each on 16 vCPUs (AMD EPYC, Intel Xeon).", "LAK ground state, with core levels and field gradients, in VASP (169 atoms): 962 s on 16 vCPUs (AMD EPYC).", "HSE06 ground state, with core levels and field gradients, in VASP (169 atoms): 3,745 s on 16 vCPUs (AMD EPYC)."]}